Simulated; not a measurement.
{"property": "adsorption energy", "adsorbate": "C4F8", "adsorbate_name": "octafluorocyclobutane", "adsorbate_formula": "C4F8", "surface": "bare W(110)", "series": ["Adsorption of the fluorocarbons on bare W(110), changing the carbon frame", "Adsorption of C4F8 on the close-packed faces of bare metals, changing the metal", "Adsorption of C4F8 on the metals, nitrides and oxides that meet in selective deposition, changing the surface"], "definition": "The energy of the slab with one adsorbate, less those of the relaxed clean slab and the free adsorbate, so that a negative one means binding. It has no zero-point, thermal or spin–orbit term.", "method": "Plane-wave PAW DFT, with a dipole correction and Gaussian smearing of 0.2 eV, extrapolated to none. r²SCAN+rVV10 relaxed the slabs at a cutoff of 570 eV with a Γ-centred 3×3 mesh. rev-vdW-DF2 and vdW-DF2 each relaxed the lowest structure and its references again, with no search of its own (so a looser form may be lower in it) and with the slab scaled to its own lattice, at 510 eV (570 for vdW-DF2). The free adsorbate is in a box, at Γ with 0.01 eV of smearing, relaxed from a conformer that the learned potential OrbMol chose. The DFT code's cutoffs are the middle of a smooth edge, and its single points have its search for lower electronic states. The slab's runs have no spin.", "slab": "The slab was cut from the bulk crystal, with 4 atomic layers. The lowest 2 are held at the bulk's places. Its cell has 64 W, and one adsorbate on one side, which is 0.88 per nm².", "search": "The learned potential PET-MAD with D3 and another learned potential proposed poses from 240 starts and 48 further moves. DFT took a few steps in 10 trials, and went on to relax 4. The search was for the whole molecule, and didn't look for its reactions, whose products may lie much lower. Starts were put in contact, so a barrier may lie between the gas and a structure here.", "known_errors": "Against 16 measured energies of NH₃ and small organic molecules on Cu, Ag, Au and Pt, r²SCAN+rVV10 failed our check. It missed them by 0.22 eV on average (31% of their mean), always binding too strongly, and changes between like cases by 0.22 eV (42%). The other methods' errors in the energies were 11% in rev-vdW-DF2, 34% in vdW-DF2 and 55% in RPBE (4 cases). None of those adsorbates had F. Against the RPA on its own structures, on Cu, Ru, Mo and TiN, r²SCAN+rVV10 bound molecules more strongly by 0.42 eV on average (44%, in 38 cases), and atoms and radicals by 0.45 eV (12%, in 17). rev-vdW-DF2 did so by 21% and 13%. In 70 random cases, two searches that were at least as thorough as this one differed by over 0.05 eV in five (by up to 1.2 eV, or about 50%), and in a sixth only one of them found a minimum with the molecule whole. So a lower structure is missed in a few per cent or more. In 25 cases, 1.3 to 2 times the area moved the energy by 0.02 eV on average (1%), and 0.19 at most. On ten metallic faces two more held layers moved CO's and O's energies by 0.06 eV on average (2%), and by 0.13 at most.", "adsorption_energy_eV": {"r²SCAN+rVV10": -0.41, "rev-vdW-DF2": -0.28, "vdW-DF2": -0.32}, "agreement": "The 3 functionals agree on the sign. They span 0.13 eV, or 32% of r²SCAN+rVV10's value.", "in_r²SCAN+rVV10": {"geometry": {"about": "A bond here is a distance within 0.4 Å of the sum of two covalent radii, or 0.3 Å with H.", "binding": "No atom of it is within bonding distance of the surface, and it has no ordinary hydrogen bond.", "pair_that_comes_nearest_to_a_bond_ang": {"adsorbate F to surface W": 3.2}, "height_of_its_lowest_F_over_the_outermost_W_ang": 3.19, "largest_move_in_the_slab_but_for_H_ang": {"W": 0.01}, "shortest_distance_to_its_periodic_images_ang": 7.85}, "parts_of_the_energy_eV": {"straining_the_slab": 0.0, "straining_the_adsorbate": 0.01, "joining_the_two_in_those_shapes": -0.42}, "rVV10's_term_within_the_whole_eV": -0.35, "bader_charges_e": {"net_on_the_adsorbate's_atoms": -0.11}, "dipole_of_the_free_adsorbate_debye": 0.0, "work_function_clean_and_covered_eV": [4.99, 4.74], "d_band_centre_of_the_clean_site_from_the_fermi_level_eV": {"W": 0.0}, "structure": {"about": "In Å, from the slab's nearest atom, with z along the outward normal.", "cell_ang": [[10.951, 0.0, 0.0], [-3.65, 10.325, 0.0], [0.0, 0.0, 28.0]], "adsorbate": ["F 0.16 0.38 5.37", "C -0.30 -0.35 4.35", "F 0.04 0.23 3.19", "C -1.83 -0.71 4.44", "F -2.38 -0.38 5.61", "F -2.58 -0.26 3.43", "C -1.46 -2.24 4.36", "F -1.82 -2.81 3.19", "F -1.90 -2.98 5.37", "C 0.07 -1.88 4.42", "F 0.64 -2.22 5.57", "F 0.80 -2.32 3.39"], "nearest_atoms_of_the_slab": ["W 0.00 0.00 0.00", "W -1.83 -2.59 0.00", "W 0.91 -2.59 0.00", "W -2.74 0.00 0.00", "W -0.91 -5.17 0.00", "W -0.91 2.58 0.00", "W 2.74 0.00 0.00", "W -4.57 -2.59 0.00", "W 1.82 2.58 0.00", "W -3.65 -5.17 0.00"]}}, "as_the_other_functionals_relaxed_it": {"rev-vdW-DF2": {"lattice_longer_by_percent": 0.3, "distance_from_its_F_to_W_ang": 3.4}, "vdW-DF2": {"lattice_longer_by_percent": 2.7, "distance_from_its_F_to_W_ang": 3.48}}, "orbital_levels_from_the_vacuum_eV": {"about": "An empty level within 1.2 eV of the vacuum is left out.", "r²SCAN+rVV10": {"free_adsorbate": {"highest_filled": -8.22, "lowest_empty": -1.9}}}, "runs_below": "They are those on the slab with its adsorbate, and any that ran out of memory. The references' had like inputs, and are left out with their warnings. The first steps were stopped after six on purpose, which the DFT code can call a failure.", "run_times": ["relaxations with a learned potential, and not DFT (76 atoms): 18 s on one shared H100.", "search for poses with the learned potential PET-MAD-S 1.6.0 and D3 (76 atoms): 639 s on 16 vCPUs (Intel Xeon).", "r²SCAN+rVV10 first steps from several poses in the DFT code, 3 runs (76 atoms): 1,415 to 2,910 s each on 8 vCPUs (AMD EPYC, Intel Xeon).", "r²SCAN+rVV10 relaxation, 4 runs (76 atoms): 192 to 1,325 s each on 8 vCPUs (AMD EPYC).", "run in the DFT code that needed more memory, 2 runs: 329 to 554 s each on 8 vCPUs (AMD EPYC).", "r²SCAN+rVV10 single point (76 atoms): 284 s on 16 vCPUs (AMD EPYC).", "r²SCAN+rVV10 single point, 2 runs (76 atoms): 476 to 490 s each on 8 vCPUs (Intel Xeon).", "rev-vdW-DF2 relaxation (76 atoms): 728 s on 8 vCPUs (AMD EPYC).", "rev-vdW-DF2 single point (76 atoms): 119 s on 8 vCPUs (AMD EPYC).", "vdW-DF2 relaxation (76 atoms): 1,119 s on 8 vCPUs (Intel Xeon).", "vdW-DF2 single point (76 atoms): 81 s on 16 vCPUs (AMD EPYC)."]}